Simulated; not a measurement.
{"formula": "Cu4SnP10", "space_group": "R3m", "property": "second-order optical susceptibility", "method": {"name": "r²SCAN perturbation theory to third order, for the electrons at low frequency with the ions held", "program": "The DFT code, with our own scripts for the figures over directions", "known_error": "In our tests on CdTe, ZnGeP₂, GaAs and ZnO, whose gaps in r²SCAN are under 1.5 eV, the largest entries were 1.2, 1.2, 1.35 and 3.2 times those measured with infrared light (ZnO's by Zu et al., arXiv:2304.14532), and a smaller entry was far rougher."}, "notes": ["The response has local fields but no excitons, and keeps r²SCAN's own gap, which is about 0.6 eV on its k-mesh, though a mesh can miss the band edges.", "d is half of χ⁽²⁾, in Voigt's notation with x along a and z along c. Symmetry, and Kleinman's at low frequency, gives the entries that aren't listed, and all change sign in the inverted crystal.", "A powder's d is Kurtz and Perry's root mean square over orientations, which ignores phase matching. The largest d is a size, without its sign.", "Copper's filled 3d levels lie too high in r²SCAN, which often makes the gap far too narrow, so the electrons' response may be several times too large.", "The values leave out spin–orbit coupling."], "values": {"powder_d_pm_per_V": 96.9, "largest_d_with_pump_and_harmonic_polarised_alike_pm_per_V": 137, "light_polarised_for_that_d": "at θ = 71° from z and φ = −30° from x", "d_pm_per_V": {"d22": 115, "d33": 60.0, "d31": 43.8}, "refractive_indices_for_light_polarised": {"across c": 3.83, "along c": 3.686}, "miller_ratio_pm_per_V": 0.041}, "structure": {"cell": {"a": 7.276, "c": 17.762}, "sites": [["Cu", "3a", 0, 0, 0], ["Cu", "9b", 0.1632, 0.8368, 0.2067], ["Sn", "3a", 0, 0, 0.4279], ["P", "3a", 0, 0, 0.873], ["P", "9b", 0.1631, 0.8369, 0.832], ["P", "9b", 0.1647, 0.8353, 0.7092], ["P", "9b", 0.1713, 0.8287, 0.3326]], "relaxed_in": "r²SCAN", "starting_structure": "a calculated one from the Materials Project"}, "ground_state": {"method": "r²SCAN", "program": "dft", "energy_above_hull_meV_per_atom": 0, "magnetic_order": "none"}, "notes_on_the_results": {"notes": ["Miller's ratio is the powder's d over the cube of the mean linear susceptibility. The run bounds its own numerical error at 0.08 pm/V in an entry of d.", "The remaining notes are on the crystal's structure and ground state.", "At its size, the gap in r²SCAN is typically 20 to 40% too narrow, by our tests, and can be under half the real one."]}, "run_times": {"this_property": ["r²SCAN DFPT Raman tensors and χ⁽²⁾ with their ground state (15 atoms, 4×4×4 k-mesh, 8×8×8 k-mesh for the density and further k-points of its own for the field's response): 12 min on 16 vCPUs (AMD EPYC)."]}}